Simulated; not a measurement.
{"formula": "Y5InGe2", "space_group": "I4/mcm", "property": "electric field gradients and quadrupole couplings", "method": {"name": "r²SCAN", "program": "dft", "known_error": "In our tests on 74 crystals, none a known magnet or with a U, 83 quadrupole couplings lay typically 10% from the measured ones, but small ones can be far off, and in four salts with nearly degenerate d orbitals Fe's Mössbauer splittings were mostly 1.6 to 3 times too large."}, "notes": ["The gradients are for atoms at rest. Vzz is the tensor's principal value of largest size. A coupling is the size of eQVzz/h, for the isotope's tabulated quadrupole moment Q (Stone, IAEA, INDC(NDS)-0833, 2021). A site's number counts its element's sites in the structure's order.", "Spin–orbit coupling is left out, which can move the gradients at and beside In. In our tests it moved some heavy elements' by next to nothing, and Bi's in Bi₂Se₃ by over half.", "The gradients are those of the magnetic state, whose order, uneven filling of the orbitals or slight distortion can give a site a gradient or an asymmetry that the structure's symmetry forbids. Where it makes a site's atoms differ, the largest is given. An NQR line leaves out the hyperfine field of that order, which would split it."], "caution": "Some of these results are doubtful; see the notes after them.", "values": {"sites": {"Y1": {"Vzz_1e21_V_per_m2": 7.62, "asymmetry": 0.0}, "Y2": {"Vzz_1e21_V_per_m2": -1.83, "asymmetry": 0.52}, "In": {"Vzz_1e21_V_per_m2": -2.06, "asymmetry": 0.0, "Vzz_axis": "along c (towards a neighbouring Y)", "isotope": "115In", "quadrupole_coupling_size_MHz": 38.5, "highest_NQR_line_MHz": 6.42}, "Ge": {"Vzz_1e21_V_per_m2": 3.84, "asymmetry": 0.74, "isotope": "73Ge", "quadrupole_coupling_size_MHz": 18.2, "highest_NQR_line_MHz": 2.89}}}, "structure": {"cell": {"a": 7.865, "c": 13.796}, "sites": [["Y", "4c", 0, 0, 0], ["Y", "16l", 0.1587, 0.6587, 0.1398], ["In", "4a", 0, 0, 0.25], ["Ge", "8h", 0.3537, 0.8537, 0]], "relaxed_in": "r²SCAN", "starting_structure": "a calculated one from the Alexandria database"}, "ground_state": {"method": "r²SCAN", "program": "dft", "energy_above_hull_meV_per_atom": 9, "magnetic_order": "ferromagnetic", "kind_of_order_is_decided_in_this_method": false}, "notes_on_the_results": {"notes": ["By Löwdin's projections, In's p orbital along the axis of Vzz holds 1.00 electrons, and the two across it 0.99 each on average. These counts move charge from anions to cations, so they compare only between sites with like neighbours, and to about 0.03 electron. In our tests an imbalance of under 0.2 electron followed the gradient poorly.", "At Y1, Y2 and Ge, a coarser mesh of k-points may change the gradient by up to a quarter, or by 0.04 × 10²¹ V/m² where it is small.", "The remaining notes are on the crystal's structure and ground state.", "The magnetic order is undecided, since a rougher run with opposed spins, which are slight within the atomic spheres, ended near or below parallel spins and wasn't followed up. DFT often gives a metal weak moments that the real one lacks, so this one's may not be real."]}, "run_times": {"this_property": ["r²SCAN single point with electric field gradients, 2 runs (16 atoms, spin-polarised): 39 s (200 k-points) and 66 s (432 k-points) on 16 vCPUs (AMD EPYC).", "r²SCAN single point (16 atoms, 200 k-points, spin-polarised): 52 s on 16 vCPUs (AMD EPYC).", "Together these used 42 vCPU-minutes."]}}